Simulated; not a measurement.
{"material": "A free film of wurtzite (P6₃mc) AlN with (11-20) faces, 12 layers of cations thick, at its crystal's own lattice, bare", "series": ["A free film of wurtzite (P6₃mc) AlN with (11-20) faces, at its crystal's own lattice, bare. What changes is the thickness."], "method": "Plane-wave PAW DFT in VASP 6.6.1, with static nuclei and a 600 eV cutoff, on a neutral periodic film of Al24N24 with 14 Å of vacuum and a dipole correction. It was cut from the crystal's r²SCAN+rVV10 structure (indexed on a cell of 3.102, 3.102 and 4.970 Å at 90.0°, 90.0° and 120.0°), with a face of 4.970 × 5.372 Å at 90.0°. Energies are on a 2×3 k-mesh that is shifted off Γ. Levels are on a 4×4 one with Γ, which can miss a band's edge, and so are HSE06's energies, as differences from r²SCAN+rVV10's. One-shot HSE06 is HSE06's energy and levels on r²SCAN+rVV10's orbitals, without self-consistency. There is no vibrational energy, substrate or electrode. The learned potential PET-MAD, with an electrostatic term of ours, relaxed 178 arrangements of a face on 1 cut between the layers of cations, with the inside held, and then 10 whole films. With its steps, r²SCAN+rVV10 relaxed 1 structure. No larger cell was searched, and no other phase unless the film fell into it. Every atom was free, with no symmetry. The other functionals' values are single points on that structure and on its crystal's. By our own marks, a film keeps its phase if at most a twentieth of its middle layers' bonds break, as few are new, and as vectors they lie within 0.28 Å of the crystal's on average. A bond that moves by over 1.2 Å counts as broken.", "known_errors": ["r²SCAN+rVV10's bare surface energies, as means over Wulff shapes, against 17 measured on oxides, nearly all by calorimetry on powders: 28% off on average (our mark is 25%), and 7 are too large in size; the changes between them are 79% off (mark 50%), and 37 of 49 go the right way. This missed our marks. The measurements disagree too: monoclinic ZrO2 has 3.45 J/m² by its heat of solution (Radha et al., 2009), and 1.93 by that of adsorbing water (Drazin and Castro, 2015).", "r²SCAN+rVV10's shifts of the outer atoms, against 18 from diffraction on TiO2, Al2O3, MgO and ZnO: 64% off on average (our mark is 40%), and 12 are too large in size; 16 of 18 have the right sign. This missed our marks.", "The crystals' ionisation energies in HSE06, one-shot or self-consistent, against 9 from photoemission on oxides and GaN: 7% off on average (our mark is 10%), and 3 are too large in size; the changes between them are 71% off (mark 50%), and 24 of 27 go the right way. This missed our marks.", "A search with twice the effort, from another seed, found a lower form, by over 0.02 J/m², in 0 of 40 bare films that keep their phase. The largest gain was 0.00 J/m², or 0% of their mean surface energy.", "The records give the forms so found, but a film with no such start may have missed as much.", "In PBEsol, Quantum ESPRESSO's energies for each area differ from VASP's by 1.1% on average, in 82 of our bare films.", "On average over the 39 of our bare AlN films that had both, one-shot HSE06 differs from self-consistent HSE06 by 0.2% in the energy for each area, +0.12 eV (+1.9%) in the ionisation energy and +0.01 eV (+0.3%) in the gap."], "thickness_at_the_crystal's_density_nm": 1.86, "r²SCAN+rVV10_phase": "Of the 48 bonds that its middle has as cut, it has broken 0, and it has made 0 new. As vectors they lie 0.00 Å from the crystal's. The coordination there is 4.0. So it keeps its phase.", "energies": {"about": "The film's energy over that of its crystal, for the area of its two faces, so it's their mean.", "surface_energy_J_per_m2": {"r²SCAN+rVV10": 2.744, "r²SCAN": 2.542, "PBEsol": 2.443, "LDA": 2.581, "one-shot HSE06": 2.452, "spread_as_percent_of_the_main_value": 11}, "the_compound's_usual_phase": "wurtzite (P6₃mc)", "the_film's_energy_over_that_phase's_crystal_meV_per_cation": {"r²SCAN+rVV10": 381.0, "r²SCAN": 353.0, "PBEsol": 339.3, "LDA": 358.3, "one-shot HSE06": 340.5}}, "r²SCAN+rVV10_stress": {"about": "The film's stress beyond its crystal's, as the mean of its two faces. It's positive where a face would shrink, and x is along the cell's first axis.", "surface_stress_N_per_m": {"xx": -0.73, "yy": -0.73, "xy": 0.0}}, "r²SCAN+rVV10_polarisation": {"cations'_mean_shift_against_the_anions_along_x_y_and_the_normal_A": {"in_the_crystal": [0.588, 0.0, 0.0], "in_the_film's_middle": [0.588, 0.0, 0.0]}, "about_that_shift": "The film's is the crystal's, plus the mean change in each middle cation's offset from the centre of the 5 anions that are its nearest in the unstrained crystal.", "that_shift_in_the_middle_along_the_crystal's_as_percent_of_it": 100}, "levels_eV": {"the_top's_vacuum_over_the_bottom's": {"r²SCAN+rVV10": 0.0, "r²SCAN": 0.0, "PBEsol": 0.0, "LDA": 0.0}, "about_the_edges": "Against the vacuum beside each face. The film's own edges are its last filled and first empty levels, wherever in the film they lie. The crystal's edges are those of the bulk, placed by the mean potential at the middle layers' cations, so they leave out surface states and confinement.", "the_film's_own_edges": {"r²SCAN+rVV10": {"top": {"ionisation_energy": 6.11, "electron_affinity": 2.36}, "bottom": {"ionisation_energy": 6.11, "electron_affinity": 2.36}, "gap": 3.75}, "one-shot HSE06": {"top": {"ionisation_energy": 6.7, "electron_affinity": 2.22}, "bottom": {"ionisation_energy": 6.7, "electron_affinity": 2.22}, "gap": 4.48}}, "the_crystal's_edges": {"r²SCAN+rVV10": {"top": {"ionisation_energy": 6.23, "electron_affinity": 1.31}, "bottom": {"ionisation_energy": 6.23, "electron_affinity": 1.31}, "gap": 4.92}, "one-shot HSE06": {"top": {"ionisation_energy": 6.79, "electron_affinity": 1.2}, "bottom": {"ionisation_energy": 6.79, "electron_affinity": 1.19}, "gap": 5.6}}}, "r²SCAN+rVV10_structure": {"about": "Coordinations are Hoppe's effective ones, with their weighted bond lengths. An anion's charge is Bader's, with its hydrogens'. A face's anions are those down to 1.2 Å under its outer layer of cations.", "space_group_within_0.05_A": "Pca2_1", "its_cut_leaves_two_like_faces": true, "the_crystal": {"coordination": 4.0, "bond_A": 1.888, "bader_charge_e": 2.41, "anions": ["2 N on 4 cations at 1.89 Å, -2.41 e"]}, "layers_of_cations_from_the_top": {"coordination": [3.0, 4.0, 4.0, 4.0, 4.0, 4.0, 4.0, 4.0, 4.0, 4.0, 4.0, 3.0], "bond_A": [1.807, 1.883, 1.893, 1.887, 1.888, 1.888, 1.888, 1.888, 1.887, 1.893, 1.883, 1.807], "bader_charge_e": [2.35, 2.42, 2.41, 2.42, 2.42, 2.42, 2.42, 2.42, 2.42, 2.41, 2.42, 2.35]}, "spacings_between_them_A": [1.319, 1.611, 1.536, 1.557, 1.55, 1.553, 1.55, 1.557, 1.536, 1.611, 1.318], "their_changes_from_the_crystal's_percent": [-15.0, 3.9, -0.9, 0.4, -0.1, 0.1, -0.1, 0.4, -0.9, 3.9, -15.0], "each_face's_anions_and_any_foreign_ones_inside": {"top": ["2 N on 3 cations at 1.81 Å, -2.34 e"], "bottom": ["2 N on 3 cations at 1.81 Å, -2.34 e"]}, "cell_A": [[4.97, 0.0, 0.0], [0.0, 5.372, 0.0], [0.0, 0.0, 31.0]], "fractional_positions": {"N": "0.8728 0.1692 0.7749; 0.3728 0.8348 0.7749; 0.8779 0.6689 0.7254; 0.3779 0.3350 0.7254; 0.8808 0.1703 0.6753; 0.3808 0.8334 0.6753; 0.3802 0.3350 0.6251; 0.8802 0.6687 0.6251; 0.3805 0.8350 0.5751; 0.8805 0.1688 0.5751; 0.3804 0.3352 0.5250; 0.8803 0.6687 0.5250; 0.3802 0.8352 0.4750; 0.8802 0.1688 0.4750; 0.3801 0.3351 0.4249; 0.8801 0.6689 0.4249; 0.3796 0.8352 0.3749; 0.8796 0.1689 0.3749; 0.3801 0.3336 0.3247; 0.8801 0.6706 0.3247; 0.3772 0.8353 0.2746; 0.8772 0.1691 0.2746; 0.3720 0.3351 0.2251; 0.8720 0.6694 0.2251", "Al": "0.0172 0.8649 0.7693; 0.5172 0.1391 0.7693; 0.4965 0.6662 0.7268; 0.9966 0.3376 0.7268; 0.9986 0.8361 0.6748; 0.4986 0.1676 0.6748; 0.4986 0.6683 0.6252; 0.9985 0.3354 0.6252; 0.4988 0.1683 0.5750; 0.9988 0.8354 0.5750; 0.4986 0.6685 0.5250; 0.9987 0.3354 0.5250; 0.9985 0.8354 0.4750; 0.4985 0.1685 0.4750; 0.4984 0.6685 0.4250; 0.9984 0.3356 0.4250; 0.9979 0.8356 0.3748; 0.4980 0.1685 0.3748; 0.9979 0.3364 0.3252; 0.4978 0.6679 0.3252; 0.9958 0.8379 0.2732; 0.4958 0.1665 0.2732; 0.5165 0.6393 0.2307; 0.0164 0.3651 0.2307"}}, "run_times": ["a crystal's r²SCAN+rVV10 relaxation in VASP, with steps from PET-MAD (4 atoms): 162 s on 8 vCPUs (AMD EPYC).", "a search of the faces with the learned potential PET-MAD, 2 runs (48 atoms): 101 to 146 s each on 16 vCPUs (AMD EPYC).", "a film's r²SCAN+rVV10 relaxation in VASP, with steps from PET-MAD (48 atoms): 374 s on 16 vCPUs (AMD EPYC).", "a film's single points in VASP, in r²SCAN+rVV10, r²SCAN, PBEsol and the LDA, with Bader's charges by critic2 (48 atoms): 632 s on 16 vCPUs (AMD EPYC).", "a film's one-shot HSE06 single point in VASP, after one in r²SCAN+rVV10 (48 atoms): 510 s on 32 vCPUs (AMD EPYC).", "a crystal's single points in VASP, in r²SCAN+rVV10, r²SCAN, PBEsol and the LDA, with Bader's charges by critic2, 2 runs (4 atoms): 127 to 229 s each on 8 vCPUs (AMD EPYC, Intel Xeon).", "a crystal's one-shot HSE06 single point in VASP, after one in r²SCAN+rVV10, 2 runs (4 atoms): 73 to 125 s each on 8 vCPUs (AMD EPYC, Intel Xeon)."]}